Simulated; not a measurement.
{"material": "amorphous Zr₀.₆Ti₀.₄O₁.₂₂N₀.₅₂ on GaN", "family": "amorphous insulators on GaN and silicon carbide", "design": {"channel": "GaN", "host": "Zr", "guest": "Ti", "share": 0.4, "nitrogen": 0.3}, "what": "band alignment of amorphous Zr₀.₆Ti₀.₄O₁.₂₂N₀.₅₂ on GaN(0001)", "method": "The line-up is the mean of 10 stacks in r²SCAN, and the insulator's edges are the median of 6 vibrating cells in dielectric-dependent PBE0. All were quenched with the learned potential PET-MAD. The channel's edges are HSE06's, with spin–orbit coupling. The code is our DFT code, but for the channel's lattice and spin–orbit shift and the permittivity, which are VASP's. The interfaces are abrupt, with no interlayer. A stack has a gap if r²SCAN gives it over 0.3 eV at its one k-point. The others are averaged in, and the barriers are unsound if they are the majority. The optical permittivity is from r²SCAN in VASP.", "check_against_measurements": {"summary": "Barriers for holes were compared with 18 photoemission values from three groups, mostly of simple oxides on GaN. A change of insulator within one group's values was 0.63 eV off, against 1.03 eV for predicting no change, but among the metal oxides alone it was hardly better than predicting no change. Barriers for electrons failed the same check (1.6 eV off, no better than no change), and oxynitrides, the interface's own dipole and the other properties are unchecked.", "properties": {"barrier for holes": {"bar": "missed, with an error in a change of 0.63 eV, where 0.5 was allowed and predicting no change gives 1.03", "least_change_taken_as_resolved": "0.65 eV"}}, "failed": {"barrier for electrons": "an error in a change of 1.63 eV, against a bar of 0.50 and 1.60 for predicting no change"}}, "known_limit": "Against 12 measured cases on GaN and SiC, ten of this method's conduction edges were within about 0.8 eV, as often high as low. MgO's was about 3 eV too low, and that of an oxide of Al and Ti 1.5 eV too high. So a change in the barrier for electrons between insulators was no better than predicting none.", "caveats": ["By our own rule, a cell is partly crystallised if its cations' strongest Bragg peak is over half a perfect crystal's. Glassy ones have 0.15 to 0.4 of it, and some lie between.", "The hybrid's gaps of these glasses can miss those of real films by about 2 eV either way. Silica's is 9.9 eV against a measured 8.9 (Afanas'ev and Stesmans, 2000), and MgO's barriers on GaN are 2.3 eV for holes and 0.1 for electrons, against a measured 1.2 and 2.8 (Supardan and colleagues, 2019)."], "against_photoemission": "This very pair wasn't compared. In the check's ZrO₂ on GaN, the insulator's conduction edge over the channel's valence edge is 0.32 eV below one group's measured value, and the barrier for holes is 0.75 eV above one group's measured value. Nitrogen moves the valence edge, and this design may miss by another amount.", "percent_of_stacks_with_a_gap": 100.0, "channel_gap_ev": 3.154, "values": {"electron_barrier_ev": 0.39, "hole_barrier_ev": 0.043, "insulator_gap_ev": 3.588, "density_g_cm3": 4.832, "optical_permittivity": 5.868}, "standard_errors_of_sampling": {"electron_barrier_ev": 0.098, "hole_barrier_ev": 0.088, "insulator_gap_ev": 0.118, "density_g_cm3": 0.049, "optical_permittivity": 0.093}, "partly_crystallised_but_counted_with_the_rest": {"stacks": "1 of 10", "cells_of_the_glass": "0 of 6"}, "definitions": "The barrier for holes is the channel's valence edge less the insulator's, and that for electrons is the insulator's conduction edge less the channel's. By our own rule, the glass's valence edge passes over one filled level for every 20 anions, which in oxides usually puts it 0.2 to 0.7 eV under the highest, and with nitrogen can put it further. Its conduction edge passes over up to as many empty levels that are spread over fewer than ten atoms.", "run_times": ["r²SCAN and HSE06 on the channel's crystal in our DFT code (4 atoms): 11 s on 16 vCPUs (Intel Xeon).", "melt, quench and vibrations of the glass with PET-MAD, 6 runs (104 atoms): 2,060 to 2,175 s each on 4 vCPUs (AMD EPYC).", "r²SCAN relaxation of the glass in our DFT code, 6 runs (104 atoms): 117 to 551 s each on 16 vCPUs (AMD EPYC, Intel Xeon).", "levels of the glass in our DFT code, once with HSE06 and twice with dielectric-dependent PBE0, 6 runs (104 atoms): 283 to 658 s each on 16 vCPUs (AMD EPYC, Intel Xeon).", "melt and quench of the insulator on the channel with PET-MAD, 10 runs (285 atoms): 1,115 to 1,453 s each on 16 vCPUs (AMD EPYC, Intel Xeon).", "r²SCAN relaxation of the stack in our DFT code, 10 runs (375 atoms): 290 to 982 s each on 16 vCPUs (AMD EPYC, Intel Xeon)."]}